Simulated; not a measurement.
{"formula": "CeNiSn", "space_group": "Pnma", "property": "orbital make-up of the electronic states", "method": {"name": "r²SCAN, with Löwdin's projections of the states", "program": "our DFT code", "known_error": "In our tests on 61 crystals, our DFT code and VASP agreed within 0.05 eV on a centre and 1 point on a share nine times in ten, but another choice of orbitals often changes a share by 10 to 60% of itself, and typically moves a centre by 0.1 eV, or by 0.3 for an early metal's d and 0.7 for a metal's p."}, "notes": ["Our DFT code projects the states on free atoms' orbitals, made orthogonal by Löwdin's method, and our own script averages over energy, so counts and shares are approximate.", "A shell's centre is the mean energy of the middle 80% of its filled states, over all its element's atoms, and its marks are the means around their 10% and 90% points. Its count includes its share of the bonds, so a formally empty shell has one too.", "Energies are from the Fermi level, and states are counted down to −12 eV, or −17 for Ce 5d, Sn 5s and Sn 5p. A shell may have gaps between its marks, so its centre is a mean and needn't be a level. Weight in a distant band can pull a mark far out, and the centre too.", "Densities of states are of both spins, and are converged to about 5%, except beside narrow peaks and in dips. Those at the Fermi level are averaged over about 0.1 eV, so beside a steep edge they take in its tail.", "The rest of the states lies in shells that aren't named, such as most elements' outer s, or in no orbital, as between the atoms. Most metals' empty p shells aren't projected on, so their neighbours' counts and shares take in part of that weight.", "The d shell of Ce is wide enough to take in part of the neighbours' states, so its weight in the filled states and at the Fermi level can be too high.", "These states are calculated without spin–orbit coupling, which would split Ce 4f and Sn 5p.", "The remaining notes are on the crystal's structure and ground state.", "A real form can lie above another if it is made at high pressure or temperature. DFT can also misrank two forms, as r²SCAN puts rutile above anatase, and hcp Co above bcc.", "r²SCAN leaves the 4f electron of trivalent Ce at the Fermi level, which can make an insulator a metal. A partly filled 4f shell has several states in r²SCAN, and a calculation can end in one that is up to 0.1 eV per atom above the lowest.", "r²SCAN can give a metal moments that are too large, or that the real one lacks, and can choose the wrong order."], "caution": "The crystal's structure or ground state is in some doubt; see the notes after the results.", "structure": {"cell": {"a": 7.575, "b": 4.642, "c": 7.377}, "sites": [["Ce", "4c", 0.0264, 0.25, 0.1935], ["Ni", "4c", 0.312, 0.25, 0.9258], ["Sn", "4c", 0.1809, 0.25, 0.5973]], "relaxed_in": "r²SCAN", "starting_structure": "a measured one from the Crystallography Open Database"}, "values": {"filled_shells": {"Ce 5d": {"electrons_per_atom": 2.4, "centre_eV": -2.23, "lower_mark_eV": -6.3, "upper_mark_eV": -0.4}, "Ce 4f": {"electrons_per_atom": 1.1, "centre_eV": -0.37, "lower_mark_eV": -1.7, "upper_mark_eV": -0.1}, "Ni 3d": {"electrons_per_atom": 8.9, "centre_eV": -1.65, "lower_mark_eV": -2.5, "upper_mark_eV": -0.8}, "Sn 5s": {"electrons_per_atom": 1.3, "centre_eV": -7.55, "lower_mark_eV": -8.4, "upper_mark_eV": -4.8}, "Sn 5p": {"electrons_per_atom": 2.9, "centre_eV": -2.36, "lower_mark_eV": -4.1, "upper_mark_eV": -0.5}}, "states_at_the_fermi_level_per_eV_per_atom": 1.05, "mean_states_per_eV_per_atom_in_ranges_from_the_fermi_level": {"−1.5 to 0 eV": 1.41, "−0.3 to 0 eV": 1.57, "0 to 0.3 eV": 0.75, "0 to 1.5 eV": 2.06}, "shares_at_the_fermi_level_percent": {"Ce 4f": 42, "Ce 5d": 19, "Ni 3d": 18, "Sn 5p": 16, "Sn 5s": 1, "the rest": 4}, "states_at_the_fermi_level_per_eV_per_atom_of_its_element": {"Ce 5d": 0.61, "Ce 4f": 1.33, "Ni 3d": 0.56, "Sn 5s": 0.02, "Sn 5p": 0.49}}, "ground_state": {"method": "r²SCAN", "program": "our DFT code", "energy_above_hull_meV_per_atom": 27, "magnetic_order": "antiferromagnetic", "kind_of_order_is_decided_in_this_method": false}, "notes_on_the_results": {"notes": ["Within 1.5 eV of the Fermi level the density of states, per eV and atom and averaged over about 0.1 eV, is highest (5.49) at the upper end of that range. Within 1.5 eV of the Fermi level it is lowest (0.42) at +0.45 eV.", "The remaining notes are on the crystal's structure and ground state.", "The crystal lies 27 meV per atom above another structure of this formula, one built by analogy with a form of ThNiSn, in space group F-43m.", "The magnetic order is undecided, since the lowest states are too close to rank with confidence."]}, "run_times": {"this_property": ["Our DFT code, r²SCAN single point with density of states (24 atoms, 128 k-points, 686-point k-mesh for the density of states, spin-polarised): 6.2 min on 16 vCPUs (AMD EPYC)."]}}